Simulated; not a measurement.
{"title": "Next cycle's ligand exchange, on α-cristobalite SiO₂(101) with 4.9 single silanols per nm²: first MgCp₂ binds at O–H and loses Cp as CpH; then H₂O replaces the grafted group's Cp with OH, releasing CpH; and in this step Zr(NMe₂)₄ binds at the grafted group's O–H and loses NMe₂ as HNMe₂", "sort": "next cycle's ligand exchange", "process": "Steps of this sort occur in a precursor's half-cycle of atomic layer deposition. These molecules and this surface are one of many combinations that were calculated for comparison, and need not be a working process.", "equation": "Mg–O–H* + Zr(NMe₂)₄ → Mg–O–Zr(NMe₂)₃* + HNMe₂", "notation": "A star marks what is bound to the surface. The atoms before a grafted atom count the surface's hydrogens that its ligands have taken, and it may be bonded to more. Cp is cyclopentadienyl and NMe₂ is dimethylamido.", "surface": "α-cristobalite SiO₂(101) with 4.9 single silanols per nm², carrying the product of O–H* + MgCp₂ → O–Mg(C₅H₅)* + CpH, and then of O–Mg(C₅H₅)* + H₂O → O–Mg(OH)* + CpH. Its Mg atom is bonded to two O and one OH of the face's own", "molecules": ["MgCp₂, bis(cyclopentadienyl)magnesium", "H₂O, water", "Zr(NMe₂)₄, tetrakis(dimethylamido)zirconium (TDMAZ)", "HNMe₂, dimethylamine"], "series": [{"series": "on α-cristobalite SiO₂(101) with 4.9 single silanols per nm²: first MgCp₂ binds at O–H and loses Cp as CpH; then H₂O replaces the grafted group's Cp with OH, releasing CpH; and in this step M(NMe₂)₄ binds at the grafted group's O–H and loses NMe₂ as HNMe₂", "what_changes": "the central atom M", "here": "Zr"}, {"series": "on α-cristobalite SiO₂(101) with 4.9 single silanols per nm²: first MgCp₂ binds at O–H and loses Cp as CpH; then H₂O replaces the grafted group's Cp with OH, releasing CpH; and in this step ZrL₄ binds at the grafted group's O–H and loses L as HL", "what_changes": "the ligand L", "here": "NMe₂"}, {"series": "on α-cristobalite SiO₂(101) with 4.9 single silanols per nm², at a grafted M–OH: Zr(NMe₂)₄ binds at O–H and loses NMe₂ as HNMe₂", "what_changes": "the hydroxide or amide that is grafted beneath", "here": "Mg(OH)"}], "method": {"slab": "The slab was cut from the bulk crystal, with two sheets of tetrahedra. Its lowest layers are held at the bulk's places, and their cut bonds are capped with H. Its top was annealed with the learned potential PET-MAD-S 1.6, and r²SCAN+rVV10 then chose among several forms. The cell has r²SCAN+rVV10's own lattice constants. For this record DFT relaxed all but the 40 held atoms of the slab's 114 (MgSi₃₂H₁₆O₆₅), in a periodic cell of 12.86 by 12.86 Å at 99° (1.63 nm²) that is 27.5 Å high. Any DFT that went into making the slab beforehand, as for its lattice constants, was done in our DFT code, another plane-wave PAW code.", "dft": "Plane-wave PAW DFT in VASP 6.6.1, with a cutoff of 500 eV, the Γ point alone, Gaussian smearing of 0.01 eV and a dipole correction. Each gas is one molecule in a box, at the same cutoff. The PAW datasets are VASP's C_GW_new, H_GW, Mg, N_GW_new, O_GW_new, Si and Zr_sv_GW, whose projectors are applied in real space on slabs. Structures were converged on r²SCAN+rVV10's own forces, to 0.03 eV/Å unless a doubt says otherwise, by our optimiser, in which a learned potential only chooses the next point, or for some of this step's minima by a preconditioned L-BFGS on DFT's forces alone. Each energy is then a single point from a fresh start, with its total moment held at a whole number. Where a closed shell on a slab had orbitals that polarise easily, or a narrow gap, a start with opposed moments was tried too, and a triplet if that won, if the gap was narrow or, in r²SCAN+rVV10, if one atom had filled and empty levels close together. A molecule with a small gap was tried at other total moments. Other methods began from r²SCAN+rVV10's moments, and on a slab kept an open shell's total. The lowest state is given, and that search can miss a lower one. The values in HSE06-D3(BJ), rev-vdW-DF2 and RPBE are such single points on r²SCAN+rVV10's structures, and not those methods' own minima or saddles. RPBE has no dispersion term, so can put a state that dispersion binds, as it does a large adsorbed molecule, far too high. Short launches in RPBE start each run, seed its spins, and print the charges of r²SCAN+rVV10's orbitals, which they then hold still. Their energies and forces, of which VASP can warn, aren't used.", "search": "Paths were searched with the potential PET-MAD (PET-MAD-S 1.6, learned from r²SCAN without spin), with D3(BJ) added. From 2 choices of reacting atoms it relaxed 224 poses with the bonds half made, tried to climb from 32 of them to saddles, and drove the bonds from 20 other starts, and found 29 paths, repeats included. A second learned potential made 174 further searches for saddles and relaxed 200 poses of the adsorbed gas. 8 of the lowest paths were then tried in DFT. The record gives one that runs downhill from the gas if there is one, and otherwise the lowest, preferring those without side reactions. Each saddle has a negative curvature in DFT, and was followed down on both sides. A lower path, or another reaction altogether, may exist. Any barrier between the gas and the path's start wasn't searched for in DFT. For the adsorbed gas, DFT also began from a like step's form, with this step's elements put in and relaxed on a learned potential.", "zero_point_terms": "They are harmonic, from the vibrations of 16 atoms at and around the reacting bonds, with all the others held. Each is for r²SCAN+rVV10's own states, and needn't suit a method whose value is between others. None is given for a value whose free molecule isn't wholly among those atoms. DFT's are from central differences of 0.03 Å, which soften the turning of an X–H, so that a free H₂'s or HF's reads up to about 200i cm⁻¹. "}, "known_errors": ["This sort of step missed our check against measurements. Against 4 measured apparent activation energies, of silanes with silica's OH and of water with Al–CH₃, with zero-point terms added, r²SCAN+rVV10 was off by 0.27 eV on average (31% of their mean size), and too low in 2. On the same structures the error was 0.26 eV (30%) in HSE06-D3(BJ), 0.28 eV (33%) in rev-vdW-DF2, 0.48 eV (56%) in RPBE. Of 5 differences over 0.3 eV between those cases, r²SCAN+rVV10 had the right sign in 3, and was off by 0.45 eV (55%) on average. One reference was measured in supercritical CO₂, and one is our slope through two measured rates. No barrier of a metal precursor, or on a nitride, was checked. As a rough test of energies, one molecule's ligand exchanges in r²SCAN+rVV10 released this share of a whole cycle's measured heat, which includes the film's condensation: 72% for Al₂O₃. These checks, and any counts of repeated searches, are from calculations in our DFT code, another code. On our DFT code's structures for 81 cases, VASP's barriers and energies differed from that code's by a mean 0.016 eV in r²SCAN+rVV10 (1.4% of their mean size), by 0.009 eV or less in HSE06-D3(BJ) and RPBE (under 1%), and by 0.031 eV in rev-vdW-DF2 (3%). In the 38 quickest of 64 cases that were repeated whole, r²SCAN+rVV10's values differed by a median 0.013 eV (1%). But three of those searches ended with another path or site, and had values up to fourfold, or 1.5 eV, apart.", "In 97 random steps of this kind, searched with one potential, a second search with twice the tries found a path more than 0.1 eV lower, or one with no barrier, in 16, where barriers averaged 0.9 eV. Three slower ones hadn't ended, and neither search can find a mechanism that wasn't among its routes.", "In our DFT code, a finer k-mesh moved barriers and reaction energies by under 0.01 eV on average (under 1%), and by 0.17 eV at most.", "Energies are electronic ones, extrapolated to no smearing, with no zero-point, thermal or entropy terms and no spin–orbit coupling. They hold for this slab and coverage, and the slab's size wasn't varied for this case."], "doubts": ["Some of these results are doubtful; see the notes after them."], "reacting_bonds": {"site_and_mechanism": "at an OH bonded to one Mg, with that group's own hydrogen", "bonds_to_form": ["H114–N126", "Zr115–O113"], "bonds_to_break": ["O113–H114"], "bonds_free_to_break_or_stay": ["Zr115–N126"]}, "outcome": "One saddle was found on the path. The path's largest rise is from the path's end to the products apart.", "values": [{"quantity": "barrier", "definition": "The energy of the saddle less that of the adsorbed complex. The path itself starts 0.54 eV above the latter, and no barrier between those two was calculated. In RPBE, another of the path's saddles or minima gives a larger value, which is the one given.", "eV": null}, {"quantity": "saddle's energy from the gas", "definition": "The energy of the saddle less that of the reactants apart. It's negative where the saddle lies below the gas's level.", "eV": {"r²SCAN+rVV10": -1.65, "HSE06-D3(BJ)": -1.64, "rev-vdW-DF2": -1.46, "RPBE": -0.23}, "agreement": "The slab's 3 methods with dispersion agree on the sign, and span 0.19 eV, or 12% of r²SCAN+rVV10's value. RPBE, without dispersion, has the same sign as r²SCAN+rVV10."}, {"quantity": "reverse barrier", "definition": "The energy of the saddle less that of the path's end.", "eV": {"r²SCAN+rVV10": 1.14, "HSE06-D3(BJ)": 1.18, "rev-vdW-DF2": 1.12, "RPBE": 1.11}, "agreement": "The slab's 3 methods with dispersion span 0.06 eV, or 5% of r²SCAN+rVV10's value.", "zero_point_term_to_add_eV": {"r²SCAN+rVV10": -0.19}}, {"quantity": "largest rise", "definition": "Each method's own largest rise from one state to a later one, between the reactants and the products, among the states that it calculated. In r²SCAN+rVV10 it's from the path's end to the products apart.", "eV": {"r²SCAN+rVV10": 1.28, "HSE06-D3(BJ)": 1.22, "rev-vdW-DF2": 1.18, "RPBE": 0.23}, "agreement": "The slab's 3 methods with dispersion span 0.10 eV, or 8% of r²SCAN+rVV10's value.", "zero_point_term_to_add_eV": {"r²SCAN+rVV10": -0.09}}, {"quantity": "adsorption energy", "definition": "The energy of the adsorbed complex less that of the reactants apart. It's negative where the gas binds, before it reacts. Only places near the reacting sites were searched.", "eV": {"r²SCAN+rVV10": -2.38, "HSE06-D3(BJ)": -2.29, "rev-vdW-DF2": -2.05, "RPBE": -0.22}, "agreement": "The slab's 3 methods with dispersion agree on the sign, and span 0.33 eV, or 14% of r²SCAN+rVV10's value. RPBE, without dispersion, has the same sign as r²SCAN+rVV10."}, {"quantity": "reaction energy", "definition": "The energy of the products apart less that of the reactants apart. It's negative where the step releases energy. The surface after was relaxed from this path's end, and may not be in its lowest form.", "eV": {"r²SCAN+rVV10": -1.52, "HSE06-D3(BJ)": -1.6, "rev-vdW-DF2": -1.41, "RPBE": -1.11}, "agreement": "The slab's 3 methods with dispersion agree on the sign, and span 0.19 eV, or 13% of r²SCAN+rVV10's value. RPBE, without dispersion, has the same sign as r²SCAN+rVV10."}, {"quantity": "reaction energy to the lowest product found", "definition": "The same equation's energy, to the lowest product of a separate search over sites and conformers, which a learned potential proposed and DFT relaxed. No path to that product was calculated. This case's series take this value. Its route or site, before it relaxed: at an OH on Mg, with the proton of a neighbour, an OH bonded to one Si, with the protons on and beside the graft free to move. In it O104 is bonded to H108, Si81 and Mg112; O105 is bonded to Si82, Mg112 and Zr115; H108 is bonded to O104; O113 is bonded to H114, Mg112 and Zr115; H114 is bonded to O113; Zr115 is bonded to N117, N135, N144, O113 and O105. It's the lower of the two in r²SCAN+rVV10, but in RPBE the product of the plain reaction energy lies lower.", "eV": {"r²SCAN+rVV10": -2.3, "HSE06-D3(BJ)": -2.32, "rev-vdW-DF2": -2.03, "RPBE": -0.97}, "agreement": "The slab's 3 methods with dispersion agree on the sign, and span 0.29 eV, or 13% of r²SCAN+rVV10's value. RPBE, without dispersion, has the same sign as r²SCAN+rVV10."}, {"quantity": "reaction energy before anything leaves", "definition": "The energy of the path's end less that of the reactants apart.", "eV": {"r²SCAN+rVV10": -2.8, "HSE06-D3(BJ)": -2.82, "rev-vdW-DF2": -2.59, "RPBE": -1.34}, "agreement": "The slab's 3 methods with dispersion agree on the sign, and span 0.23 eV, or 8% of r²SCAN+rVV10's value. RPBE, without dispersion, has the same sign as r²SCAN+rVV10."}, {"quantity": "desorption energy of what leaves", "definition": "The energy of the products apart less that of the path's end. It includes the surface's relaxation afterwards, and no barrier to it was searched for.", "eV": {"r²SCAN+rVV10": 1.28, "HSE06-D3(BJ)": 1.22, "rev-vdW-DF2": 1.18, "RPBE": 0.23}, "agreement": "The slab's 3 methods with dispersion agree on the sign, and span 0.10 eV, or 8% of r²SCAN+rVV10's value. RPBE, without dispersion, has the same sign as r²SCAN+rVV10.", "zero_point_term_to_add_eV": {"r²SCAN+rVV10": -0.09}}], "rate_constants": {"about": "log₁₀ of rates in s⁻¹ over one saddle at one site, by harmonic transition-state theory. Each takes its method's energies, and r²SCAN+rVV10's quantum vibrations of the atoms that the zero-point terms cover, with those under 50 cm⁻¹ raised to that. The spread is that of the methods with dispersion. It isn't the whole error, since tunnelling, other paths, anharmonic motion and the other atoms' entropy are left out. None is given where a barrier is too low for the theory, or from a molecule that the method binds by under 3kT. They haven't been checked against measurements, and aren't rates of growth or etching.", "tables": [{"of": "Backwards from the path's end over the saddle. The molecule can desorb instead, so this doesn't rank gases by how readily they react.", "rates": [{"celsius": 100, "log10_per_second": {"r²SCAN+rVV10": 0.1, "HSE06-D3(BJ)": -0.4, "rev-vdW-DF2": 0.4, "RPBE": 0.5}, "spread_in_decades": 0.8}, {"celsius": 200, "log10_per_second": {"r²SCAN+rVV10": 2.9, "HSE06-D3(BJ)": 2.5, "rev-vdW-DF2": 3.1, "RPBE": 3.2}, "spread_in_decades": 0.6}, {"celsius": 300, "log10_per_second": {"r²SCAN+rVV10": 4.8, "HSE06-D3(BJ)": 4.4, "rev-vdW-DF2": 4.9, "RPBE": null}, "spread_in_decades": 0.5}, {"celsius": 400, "log10_per_second": {"r²SCAN+rVV10": 6.1, "HSE06-D3(BJ)": 5.8, "rev-vdW-DF2": 6.2, "RPBE": null}, "spread_in_decades": 0.4}]}]}, "notes": ["In the search for the lowest product the protons around the graft could move. So its bridging O usually keeps an H, with a neighbouring group having lost one instead, and the graft can gain a further bond to the surface. The equation shows neither.", "HSE06-D3(BJ)'s exact exchange is on VASP's coarser grid (PRECFOCK = Fast). "], "states": {"about": "All of these are r²SCAN+rVV10's, unless a key names another method. An atom's number is its place in the cell, and a bonded neighbour is any atom within about 1.3 times the sum of the covalent radii, which at a saddle can be a mere contact. Energies count from the surface before the step, with any arriving gas far away. An imaginary wavenumber is from DFT's curvature along a direction that the optimiser's model gave, so its size is roughly a lower limit. Stiff vibrations are the harmonic ones above 1300 cm⁻¹, of the atoms around the reacting bonds alone. A slab's gap and edges are those of the whole thin slab at its k-points, surface states and underside included, so they aren't the material's own. Where a molecule has no bound empty level, its LUMO is a state of its box. The dipole is the whole cell's, and is positive where its positive end is on top. Bader's charges are from VASP's smooth valence density, in basins that critic2 found, and in tests lay up to 0.23 e from those of our DFT code (about 6% of Si's, and 10% of H's). ", "in_order": [{"state": "the surface before the step", "is": "a minimum", "lengths_Å": {"O113–H114": 0.95}, "stiff_vibrations_per_cm": [3918], "bonded_neighbours_Å": {"O113": "H114 0.95, Mg112 1.84", "H114": "O113 0.95"}, "bader_charges_e": {"O113": -1.4, "H114": 0.62}, "gap_eV": {"r²SCAN+rVV10": 5.62, "HSE06-D3(BJ)": 6.67}, "band_edges_from_the_vacuum_eV": {"r²SCAN+rVV10": {"highest_filled": -7.2, "lowest_empty": -1.58}, "HSE06-D3(BJ)": {"highest_filled": -8.13, "lowest_empty": -1.46}}, "dipole_e_Å": -0.01}, {"state": "the arriving gas", "is": "a molecule of ZrC₈H₂₄N₄", "lengths_Å": {"Zr115–N126": 2.06}, "bonded_neighbours_Å": {"Zr115": "N135 2.06, N117 2.06, N144 2.06, N126 2.06", "N126": "C125 1.44, C127 1.45, Zr115 2.06"}, "bader_charges_e": {"Zr115": 2.34, "N126": -1.32}, "homo_lumo_gap_eV": {"r²SCAN+rVV10": 4.11, "HSE06-D3(BJ)": 4.74}}, {"state": "the adsorbed complex", "is": "a minimum off the path, the lowest that was found with the gas whole, which may lie at another site", "energy_eV": -2.38, "lengths_Å": {"Zr115–N126": 2.26, "Zr115–O113": 2.12, "N126–Mg112": 2.1}, "bonded_neighbours_Å": {"Mg112": "O98 1.92, O113 2.02, O105 2.25, O78 2.33, O104 2.41, N126 2.10", "O113": "H114 0.96, Mg112 2.02, Zr115 2.12", "Zr115": "N135 2.07, N144 2.11, N117 2.17, N126 2.26, O113 2.12", "N126": "C125 1.46, C127 1.47, Mg112 2.10, Zr115 2.26"}, "bader_charges_e": {"Mg112": 1.69, "O113": -1.35, "Zr115": 2.43, "N126": -1.34, "sum over the atoms from the gas": 0.08}, "gap_eV": {"r²SCAN+rVV10": 3.8, "HSE06-D3(BJ)": 4.58}, "dipole_e_Å": 0.5, "other_bonds_since_the_reactants": "O105–Mg112 and Mg112–N126 formed"}, {"state": "the path's start", "is": "a minimum", "energy_eV": -1.84, "lengths_Å": {"H114–N126": 2.49, "Zr115–O113": 2.2, "O113–H114": 0.97, "Zr115–N126": 2.12}, "bonded_neighbours_Å": {"O113": "H114 0.97, Mg112 1.97, Zr115 2.20", "H114": "O113 0.97", "Zr115": "N144 2.04, N135 2.06, N126 2.12, N117 2.36, O113 2.20, C136 2.86", "N126": "C125 1.45, C127 1.45, Zr115 2.12"}, "bader_charges_e": {"O113": -1.39, "H114": 0.64, "Zr115": 2.4, "N126": -1.29, "sum over the atoms from the gas": -0.02}, "gap_eV": {"r²SCAN+rVV10": 2.91, "HSE06-D3(BJ)": 3.72}, "dipole_e_Å": 0.14, "other_bonds_since_the_reactants": "Mg112–N117 formed, and O78–Mg112 parted"}, {"state": "the saddle", "is": "a saddle", "energy_eV": -1.65, "lengths_Å": {"H114–N126": 1.48, "Zr115–O113": 2.14, "O113–H114": 1.1, "Zr115–N126": 2.24}, "angles_deg": {"O113–H114–N126": 142, "Zr115–N126–H114": 69, "H114–O113–Zr115": 79, "N126–Zr115–O113": 68}, "imaginary_wavenumber_per_cm": 491, "bonded_neighbours_Å": {"O113": "H114 1.10, Mg112 1.93, Zr115 2.14", "H114": "O113 1.10, Zr115 2.20", "Zr115": "N144 2.04, N135 2.04, N126 2.24, N117 2.29, O113 2.14, H114 2.20, C136 2.83", "N126": "C127 1.45, C125 1.46, Zr115 2.24"}, "bader_charges_e": {"O113": -1.41, "H114": 0.6, "Zr115": 2.4, "N126": -1.3}, "gap_eV": {"r²SCAN+rVV10": 3.59, "HSE06-D3(BJ)": 4.37}, "dipole_e_Å": 0.59, "other_bonds_since_the_reactants": "Mg112–N117 formed, and O78–Mg112 parted"}, {"state": "the path's end", "is": "a minimum", "energy_eV": -2.8, "lengths_Å": {"H114–N126": 1.02, "Zr115–O113": 1.93, "O113–H114": 2.68, "Zr115–N126": 2.46}, "bonded_neighbours_Å": {"O113": "Zr115 1.93, Mg112 1.93", "H114": "N126 1.02", "Zr115": "O113 1.93, N144 2.06, N135 2.06, N117 2.31, N126 2.46", "N126": "H114 1.02, C127 1.47, C125 1.47, Zr115 2.46"}, "bader_charges_e": {"O113": -1.34, "H114": 0.45, "Zr115": 2.4, "N126": -1.2}, "gap_eV": {"r²SCAN+rVV10": 3.81, "HSE06-D3(BJ)": 4.54}, "dipole_e_Å": 0.59, "other_bonds_since_the_reactants": "Mg112–N117 formed, and O78–Mg112 parted"}, {"state": "the surface after the step", "is": "a minimum", "lengths_Å": {"Zr115–O113": 1.9}, "bonded_neighbours_Å": {"O113": "Zr115 1.90, Mg112 1.95", "Zr115": "O113 1.90, N144 2.04, N135 2.06, N117 2.20"}, "bader_charges_e": {"O113": -1.32, "Zr115": 2.35}, "gap_eV": {"r²SCAN+rVV10": 4.1, "HSE06-D3(BJ)": 4.84}, "band_edges_from_the_vacuum_eV": {"r²SCAN+rVV10": {"highest_filled": -5.07, "lowest_empty": -0.97}, "HSE06-D3(BJ)": {"highest_filled": -5.7, "lowest_empty": -0.86}}, "dipole_e_Å": 0.66, "other_bonds_since_the_reactants": "Mg112–N117 formed, and O78–Mg112 parted"}, {"state": "the leaving gas", "is": "a molecule of C₂H₇N", "lengths_Å": {"H114–N126": 1.01}, "bonded_neighbours_Å": {"H114": "N126 1.01", "N126": "H114 1.01, C125 1.45, C127 1.45"}, "bader_charges_e": {"H114": 0.4, "N126": -1.14}, "homo_lumo_gap_eV": {"r²SCAN+rVV10": 5.13, "HSE06-D3(BJ)": 5.61}}]}, "structures": {"about": "Positions in Å of the reacting groups and the atoms that hold them, with the vacuum along +z. The slab is periodic in its plane, so two bonded atoms may be printed a cell apart. The minima and saddles are r²SCAN+rVV10's.", "the path's start": "Mg112 2.86 11.98 14.90; O113 3.17 13.89 15.30; H114 3.65 14.57 14.81; Zr115 4.06 13.81 17.31; C116 1.53 11.77 17.36; N117 2.94 11.78 16.93; C118 3.61 10.64 17.56; H119 1.01 10.85 17.04; H120 1.44 11.84 18.45; H121 0.98 12.61 16.92; H122 3.66 10.74 18.66; H123 4.64 10.56 17.20; H124 3.10 9.69 17.34; C125 3.94 16.79 16.11; N126 4.72 15.74 16.73; C127 6.01 16.26 17.14; H128 4.43 17.20 15.21; H129 2.94 16.45 15.83; H130 3.80 17.65 16.80; H131 6.62 15.48 17.61; H132 5.91 17.09 17.86; H133 6.58 16.66 16.28; C134 1.74 14.47 19.49; N135 3.10 14.22 19.08; C136 4.05 14.87 19.96; H137 1.03 14.07 18.77; H138 1.55 15.55 19.60; H139 1.51 14.01 20.47; H140 5.08 14.77 19.59; H141 3.85 15.95 20.06; H142 4.04 14.43 20.97; C143 6.43 12.34 18.81; N144 5.88 12.94 17.62; C145 6.78 12.85 16.49; H146 5.72 12.41 19.64; H147 6.66 11.28 18.66; H148 7.36 12.84 19.12; H149 6.36 13.35 15.61; H150 7.75 13.34 16.70; H151 7.00 11.80 16.21", "the saddle": "Mg112 2.86 11.99 14.92; O113 2.90 13.86 15.39; H114 3.25 14.90 15.49; Zr115 3.78 13.82 17.34; C116 1.79 11.36 17.47; N117 3.14 11.66 16.95; C118 4.08 10.66 17.46; H119 1.44 10.37 17.13; H120 1.76 11.36 18.57; H121 1.07 12.10 17.11; H122 4.16 10.70 18.56; H123 5.07 10.83 17.05; H124 3.76 9.64 17.20; C125 2.41 16.62 16.80; N126 3.64 15.89 16.51; C127 4.76 16.81 16.37; H128 2.18 17.36 16.01; H129 1.56 15.93 16.85; H130 2.46 17.16 17.76; H131 5.68 16.28 16.12; H132 4.94 17.39 17.29; H133 4.57 17.54 15.56; C134 1.56 14.06 19.72; N135 2.88 14.10 19.16; C136 3.80 14.89 19.97; H137 0.87 13.52 19.06; H138 1.15 15.07 19.88; H139 1.54 13.55 20.70; H140 4.76 15.03 19.46; H141 3.40 15.90 20.16; H142 4.02 14.41 20.94; C143 6.66 13.18 18.50; N144 5.80 13.54 17.39; C145 6.53 13.63 16.14; H146 6.08 13.08 19.42; H147 7.16 12.22 18.32; H148 7.44 13.94 18.67; H149 5.86 13.93 15.32; H150 7.33 14.38 16.19; H151 6.99 12.68 15.85", "the path's end": "Mg112 2.83 12.00 14.97; O113 2.82 13.91 15.29; H114 4.21 16.20 15.16; Zr115 3.71 14.08 16.99; C116 2.06 11.46 17.68; N117 3.32 11.80 17.00; C118 4.37 10.91 17.46; H119 1.76 10.42 17.48; H120 2.13 11.59 18.77; H121 1.25 12.10 17.33; H122 4.55 10.98 18.55; H123 5.32 11.14 16.96; H124 4.13 9.85 17.26; C125 2.71 17.11 16.18; N126 3.99 16.37 16.14; C127 5.07 17.17 16.73; H128 2.79 18.07 15.66; H129 1.93 16.51 15.72; H130 2.45 17.29 17.23; H131 6.02 16.66 16.60; H132 4.88 17.28 17.80; H133 5.13 18.17 16.28; C134 1.16 14.85 18.47; N135 2.60 14.70 18.61; C136 3.04 15.02 19.95; H137 0.85 14.65 17.44; H138 0.84 15.87 18.71; H139 0.61 14.16 19.13; H140 4.13 14.93 20.04; H141 2.77 16.06 20.23; H142 2.58 14.36 20.71; C143 6.38 13.62 18.37; N144 5.76 13.95 17.11; C145 6.73 14.07 16.03; H146 5.63 13.47 19.15; H147 6.97 12.69 18.31; H148 7.07 14.41 18.72; H149 6.23 14.38 15.11; H150 7.51 14.82 16.26; H151 7.24 13.12 15.83"}, "notes_on_the_results": {"doubts": ["The path's start lies 0.54 eV above the adsorbed complex. No path up to it was converged, so a higher saddle may lie there. Or a much easier way may start from that complex.", "Another proposed path, which might be lower, came to nothing in DFT. It reacted in another way first.", "One of the potential's lowest adsorbed complexes reacted as DFT relaxed it, by this step or another, so there may be a way with no barrier, or a deeper well before the saddle.", "This path's product lies 0.8 eV above the lowest that was found in r²SCAN+rVV10, so the rise to it is this path's alone, and the step's may be far lower.", "The prepared hydroxide is metastable. "]}, "run_times": ["search for the lowest product with the learned potential PET-MAD and D3(BJ), 3 runs (125 to 151 atoms): 523 to 857 s each on 16 vCPUs (AMD EPYC, Intel Xeon).", "first guesses at the step's saddles with the learned potential PET-MAD and D3(BJ), 3 runs (125 to 151 atoms): 562 to 828 s each on 16 vCPUs (AMD EPYC).", "relaxations with a learned potential, and not DFT, 4 runs (114 to 151 atoms): 27 to 51 s each on one shared H100.", "checks of the proposed structures with the learned potential PET-MAD and D3(BJ), 4 runs (125 to 151 atoms): 83 to 922 s each on 8 vCPUs (AMD EPYC).", "search for the step's paths with the learned potential PET-MAD and D3(BJ) (151 atoms): 6,709 s on 16 vCPUs (AMD EPYC).", "searches for saddles and their ends with a learned potential, and not DFT, 3 runs (151 atoms): 21 to 157 s each on one shared H100.", "relaxations with the learned potential PET-MAD and D3(BJ), 2 runs (141 atoms): 67 to 504 s each on 16 vCPUs (AMD EPYC).", "single points of a molecule or a capped cluster in HSE06-D3(BJ), ωB97M-V, r²SCAN+rVV10, in a triple-zeta basis, in PySCF, 2 runs (10 to 20 atoms): 25 to 148 s each on 8 vCPUs (AMD EPYC, Intel Xeon).", "single points of a molecule or a capped cluster in HSE06-D3(BJ), ωB97M-V, r²SCAN+rVV10, in a triple-zeta basis, in PySCF (37 atoms): 373 s on 16 vCPUs (AMD EPYC)."]}